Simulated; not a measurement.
{"formula": "BaSr3Pd", "space_group": "Pmn2_1", "property": "orbital make-up of the electronic states", "method": {"name": "r²SCAN+rVV10, with Löwdin's projections of the states", "program": "our DFT code", "known_error": "In our tests on 61 crystals, our DFT code and VASP agreed within 0.05 eV on a centre and 1 point on a share nine times in ten, but another choice of orbitals often changes a share by 10 to 60% of itself, and typically moves a centre by 0.1 eV, or by 0.3 for an early metal's d and 0.7 for a metal's p."}, "notes": ["Our DFT code projects the states on free atoms' orbitals, made orthogonal by Löwdin's method, and our own script averages over energy, so counts and shares are approximate."], "caution": "Some of these results are doubtful; see the notes after them.", "structure": {"cell": {"a": 8.619, "b": 7.529, "c": 7.219}, "sites": [["Ba", "2a", 0, 0.167, 0], ["Sr", "2a", 0, 0.8229, 0.4869], ["Sr", "4b", 0.2489, 0.3405, 0.4915], ["Pd", "2a", 0, 0.5023, 0.2411]], "relaxed_in": "r²SCAN+rVV10", "starting_structure": "a calculated one from the Alexandria database"}, "values": {"filled_shells": null, "shares_at_the_fermi_level_percent": null}, "ground_state": {"method": "r²SCAN+rVV10", "program": "our DFT code", "energy_above_hull_meV_per_atom": 6, "magnetic_order": "ferromagnetic", "kind_of_order_is_decided_in_this_method": false}, "notes_on_the_results": {"notes": ["A run for this analysis departs from the ground state's: a moment differs by 0.37 μB. So one of the two isn't converged, or they are in different states. For that reason its figures, which follow, don't count as the crystal's values. Filled states per atom, of the shells that this analysis covers, with their centre, and in brackets their mean energies around the 10% and the 90% mark: Ba 5p, 6.0 electrons at −14.59 eV (−14.62 to −14.54); Pd 4d, 9.7 electrons at −3.08 eV (−3.17 to −2.96). Energies are from the Fermi level, and states are counted down to −12 eV, or −17 for Ba 5p. A shell may have gaps between its marks, and a little weight in a distant band can pull either one far out.", "A run for this analysis departs from the ground state's: a moment differs by 0.37 μB. So one of the two isn't converged, or they are in different states. For that reason its figures, which follow, don't count as the crystal's values. States at the Fermi level, per eV and per atom of each element: Ba 5d 0.953, Sr 4d 0.499 and Pd 4d 0.038. So the states there are 31% Ba 5d, 48% Sr 4d, 1% Pd 4d and 20% in other orbitals. The d shells of Ba and Sr are wide enough to take in part of their neighbours' states, so their shares can be too high. All the states, of both spins, per eV and atom: 0.622 at the Fermi level. Below it they average 0.561 over 0.3 eV and 0.658 over 1.5 eV, and above it 0.983 and 1.328. Within 1.5 eV of the Fermi level, and averaged over about 0.1 eV, that density is highest (1.85) at the upper end of that range. It is lowest (0.52) at −1.30 eV.", "The remaining notes are on the crystal's structure and ground state.", "The magnetic order is undecided, since no order with opposed spins was tried. DFT often gives a metal weak moments that the real one lacks, so this one's may not be real."]}, "run_times": {"this_property": ["Our DFT code, r²SCAN+rVV10 single point with density of states, 4 runs (10 atoms, 648-point k-mesh for the density of states, spin-polarised): from 2.9 min (100 k-points) to 6.6 min (392 k-points) on 16 vCPUs (AMD EPYC), summing to 19 min.", "Of these, the runs added for the analysis of the shells (methods run: r²SCAN+rVV10) used 2.4 vCPU-hours.", "Of these, the runs added for the analysis of the Fermi level (methods run: r²SCAN+rVV10) used 2.7 vCPU-hours.", "A calculation may also rest on runs that weren't added for it."]}}